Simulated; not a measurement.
{"material": "amorphous Ge₁₃Se₅₇S₃₀", "nominal_atomic_percent": {"Ge": 13.0, "S": 30.0, "Se": 57.0}, "how_its_cells_were_made": "A learned potential (a NEP) cooled 6 melts of about 100 atoms (starting temperature 1200 K) at 0.7 K/ps, under 0.3 GPa, and another, PET-MAD, annealed them. VASP, in r²SCAN+rVV10 without spin, then relaxed each glass's atoms and volume at 0 K. The melts were cooled under a load, which was chosen to bring six trial glasses near their measured densities. So fast a quench leaves more disorder than a real glass has, and the composition may really crystallise or unmix.", "cell": "Number 5 of 6. One cell's values scatter about the glass's.", "atoms_in_the_cell": {"Ge": 13, "S": 30, "Se": 57}, "structure": {"method": "A learned potential's quench, last relaxed in r²SCAN+rVV10 by our DFT code.", "cubic_cell_side_angstrom": 14.217, "positions_angstrom": {"Ge": [[8.1, 4.09, 13.56], [12.51, 2.02, 9.01], [11.43, 6.61, 3.34], [8.04, 4.85, 5.79], [0.96, 11.18, 9.75], [6.66, 1.12, 12.65], [13.84, 4.54, 8.12], [4.58, 1.36, 1.58], [6.64, 6.68, 8.24], [3.99, 9.38, 2.92], [9.71, 2.14, 11.19], [12.65, 12.81, 8.49], [7.17, 3.4, 2.74]], "S": [[6.15, 4.87, 7.0], [8.85, 2.33, 9.13], [9.67, 11.84, 2.13], [5.08, 3.51, 1.91], [13.44, 7.86, 0.8], [6.28, 3.32, 12.53], [0.14, 13.27, 9.84], [10.82, 12.13, 9.61], [11.84, 1.45, 11.06], [8.82, 0.53, 12.44], [8.98, 2.84, 5.62], [11.68, 3.94, 8.24], [11.81, 5.01, 4.91], [9.85, 4.12, 12.18], [2.57, 4.21, 6.47], [2.7, 14.16, 6.34], [11.02, 5.58, 1.4], [2.91, 10.93, 10.81], [11.03, 10.05, 12.83], [12.05, 0.49, 7.45], [0.08, 5.33, 12.58], [0.12, 4.4, 1.42], [2.71, 7.71, 2.11], [7.6, 5.9, 10.12], [13.62, 9.88, 10.74], [1.25, 10.84, 7.56], [3.43, 5.94, 11.26], [3.42, 14.14, 11.78], [11.24, 0.56, 2.09], [12.06, 7.5, 8.56]], "Se": [[3.8, 9.41, 5.3], [6.38, 0.6, 7.5], [0.58, 2.64, 9.2], [0.78, 8.58, 11.89], [5.4, 0.25, 10.83], [8.1, 8.07, 7.02], [9.06, 9.86, 13.8], [7.71, 12.31, 3.02], [9.61, 6.28, 6.84], [11.83, 3.12, 3.73], [13.41, 7.95, 3.04], [9.95, 10.42, 8.48], [7.86, 6.32, 0.2], [7.12, 10.34, 4.18], [4.82, 11.63, 8.18], [14.07, 6.79, 8.96], [12.48, 11.06, 14.13], [1.05, 11.41, 2.65], [5.64, 6.93, 13.98], [14.09, 2.9, 2.93], [12.25, 13.23, 13.14], [2.39, 1.22, 0.67], [11.26, 9.81, 4.82], [8.45, 0.19, 8.67], [2.08, 10.3, 12.79], [7.74, 11.41, 12.5], [6.05, 9.98, 9.26], [3.24, 11.32, 1.76], [11.22, 12.92, 3.3], [0.46, 4.65, 5.87], [9.75, 8.25, 3.77], [4.83, 0.12, 3.6], [2.71, 1.84, 12.64], [8.75, 2.7, 1.13], [5.69, 10.56, 13.15], [5.56, 8.42, 12.15], [8.91, 7.6, 10.75], [2.95, 5.7, 8.08], [3.83, 1.48, 5.29], [3.87, 4.31, 9.83], [6.29, 8.99, 2.43], [2.93, 6.31, 3.82], [6.2, 12.72, 6.56], [0.64, 14.12, 5.54], [4.74, 8.06, 8.6], [0.8, 13.67, 3.26], [6.11, 14.18, 0.42], [7.53, 5.59, 3.59], [11.12, 6.95, 10.58], [13.68, 3.53, 13.6], [9.91, 11.18, 6.2], [12.93, 0.38, 0.67], [13.29, 10.96, 7.09], [2.31, 5.34, 13.02], [7.29, 1.84, 4.54], [11.34, 7.44, 0.22], [2.08, 7.78, 5.45]]}}, "density": {"method": "The volume that VASP's r²SCAN+rVV10 gave after the learned potential's quench.", "known_error": "It was about 4% under the measured density in 32 chalcogenide glasses and films.", "g_per_cm3": 3.7}, "thermal_conductivity": {"method": "Calculated by the harmonic theory of Allen and Feldman, in r²SCAN+rVV10 without spin, by our plane-wave PAW DFT code. That relaxed the cell's atoms again at its volume, to 0.003 eV/Å, and found its force constants by perturbation theory, at 300 eV and Γ. They were interpolated to 4×4×4 wavevectors, with the long-ranged forces of the Born charges. A mode's diffusivity sums its couplings to the others by the heat flux, and we gave that sum's delta function a Gaussian's standard deviation of 0.43 meV, which is four spacings of the lower half of the modes. The modes have Bose–Einstein statistics, and the structure is frozen at every temperature. Anharmonicity, the long free paths of sound waves, any electrons' heat and a film's interfaces are left out.", "known_error": "It usually reads low, and it failed its check on changes. For about 35 chalcogenide glasses and films at room temperature, it gave a median of about 0.75 of the measured value, and 0.6 to 1.15 for eight in ten. Most bulk selenides read about 0.7, as did Ge₂Sb₂Te₅, the best-measured film, while one laboratory's films and two Te-rich glasses mostly read high. It followed the changes among bulk Ge–Ga–Se glasses, but among like tellurides it did worse than assuming none. Other temperatures are unchecked, and many such glasses soften or crystallise below 600 K.", "at_300_k_w_per_m_k": 0.131, "along_x_y_and_z_at_300_k_w_per_m_k": [0.114, 0.135, 0.143], "by_temperature_w_per_m_k": {"100 K": 0.119, "150 K": 0.126, "200 K": 0.128, "250 K": 0.13, "300 K": 0.131, "400 K": 0.132, "500 K": 0.132, "600 K": 0.133}}, "dielectric_response": {"method": "Perturbation theory in r²SCAN+rVV10 by our DFT code, on one shifted k-point, with the ions' part from the harmonic modes at Γ. One soft mode can dominate that part in a cell.", "known_error": "These weren't checked against measurements, and defect levels in a quenched cell's gap can inflate them. In 99 chalcogenide cells the electronic constant was a median 6% above that of a method in VASP, and the static one 9%.", "electronic_dielectric_constant": 6.19, "static_dielectric_constant": 7.6, "mean_born_charges_e": {"Ge": 2.46, "S": -0.87, "Se": -0.1}}, "run_times": ["r²SCAN+rVV10 relaxation, perturbation theory with a field and Allen–Feldman sums in our DFT code (100 atoms): 894 s on 16 vCPUs (AMD EPYC)."]}